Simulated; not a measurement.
{"material": "amorphous SiO₂/largely crystalline HfO₂ with an oxide layer of 75% Ba and 25% Cs", "family": "dipole layers between amorphous silica and largely crystalline hafnia", "design": {"dopant": "Ba", "codopant": "Cs", "share": 25}, "added_cations_1e14_per_cm2": {"Ba": 5.44, "Cs": 1.81}, "method": "Learned potentials made this structure. NEP89 quenched the two films, and PET-MAD relaxed them, and then, with every mass set to 25 u, melted the middle of the stack at 5000 K, held it at 3200 K for 4.5 ps, cooled it to 1400 K in 9 ps and then to 100 K, and relaxed it. r²SCAN at 500 eV (PAW, Γ point, dipole correction) then relaxed it for up to 12 steps, towards 0.12 eV/Å. Atoms tagged 0 stayed where the potentials put them, and those tagged 2 moved as one body. The undoped stacks' and crystalline oxides' values were calculated beforehand in the DFT code, with the same PAW files. A threshold shift is the vacuum step of a blank, which is the same stack with a layer of HfO₂, less this stack's.", "check_against_measurements": "This method missed its check: for six elements, differences between mean shifts were 0.32 V off, where 0.25 was allowed and predicting no change gives 0.44. That supports a large change's direction, and not its size. The other quantities are unchecked. No measured shift was compared for Ba. No measured shift was compared for Cs.", "limits": "There is no silicon channel, gate metal or fixed charge, and the layer was put at the interface by hand. The potentials have no explicit long-range electrostatics. PET-MAD's energies favour large dipoles more than r²SCAN's do, so it probably exaggerates differences between layers. The slab's free faces can set its gap. The melt's height is fixed by an assumed volume for each oxide, which the added thickness mostly repeats.", "note": "This is one small glass. Its step scatters from glass to glass by 0.6 to 1.2 V, depending on the layer, so only the mean of many is a prediction. A state's shares are as the DFT code divides it among the atoms, and another division would give other shares.", "zero_of_the_shifts": "The blank only adds HfO₂ to HfO₂, which should shift nothing, yet its vacuum step lies 0.26 ± 0.05 V from that of the stack with no layer, for an unknown cause. So the zero of these shifts is unsure by about that much, and those from the blank were mostly more negative than the measured ones.", "threshold_shift_of_all_cells_V": {"mean": -1.542, "standard_error": 0.089, "cells": 127, "mean_from_the_stack_with_no_layer": -1.273}, "r2SCAN": {"vacuum_step_hafnia_less_silica_eV": 0.311, "slab_gap_eV": 3.573, "highest_filled_state_shares": {"O": 0.91, "Si": 0.0, "Hf": 0.06, "Ba": 0.03, "Cs": 0.0}, "lowest_empty_state_shares": {"O": 0.67, "Si": 0.16, "Hf": 0.04, "Ba": 0.09, "Cs": 0.03}, "threshold_shift_V": -2.007, "largest_force_left_eV_per_angstrom": 0.965, "dopants": {"Ba": {"effective_coordination_number": 5.01, "oxygen_bond_angstrom": 2.657, "share_of_its_oxygens_on_Si": 0.43, "share_of_its_oxygens_on_Hf": 0.79}, "Cs": {"effective_coordination_number": 8.51, "oxygen_bond_angstrom": 3.21, "share_of_its_oxygens_on_Si": 0.79, "share_of_its_oxygens_on_Hf": 0.37}}, "Si_O_Si_bridges": 41, "oxygens_on_one_Si": 14, "O_O_bonds": 0}, "structure_from_the_learned_potentials": {"cell_angstrom": [10.5, 10.5, 30.0], "elements": "O O O O O Si Si O O O O O O O Si O O Si O O O Si Si Si Si O O Si O O O Si O Si O O O O O O O Si O O O Si O Si O O Si Si O O Si O Si O O Si Si O O O Si O Si O O Si O Si O O O O Hf Hf O Hf Hf O O O O O O O O Hf O O Hf Hf O Hf O Hf Hf O O O Hf O Hf Hf O Hf O Hf O O O O Hf O Hf Hf O Hf O Hf O Hf O O O O O O O O O O O O O O O Hf Hf Hf O O Ba O O Ba O Ba O Cs O Ba Ba Cs O O Ba", "tags": "000100001100000111100001011101001111100100100110101111101101001110011110211212212211111222212122211111211222112122121222111211122212112221212112111111111111111", "positions_angstrom": [[8.595, 2.858, 5.237], [7.49, 2.323, 7.548], [4.572, 2.184, 7.832], [9.557, 5.023, 18.698], [8.938, 7.068, 8.489], [7.246, 3.088, 6.139], [4.482, 1.883, 6.243], [7.182, 4.684, 6.421], [7.688, 3.553, 11.946], [4.619, 8.649, 10.002], [0.291, 10.341, 7.902], [3.583, 8.041, 5.786], [9.866, 8.601, 6.196], [5.073, 6.066, 6.35], [10.054, 2.414, 5.84], [10.089, 4.517, 11.676], [1.474, 6.402, 12.079], [4.56, 1.433, 9.298], [3.616, 5.006, 9.81], [5.875, 2.416, 5.559], [7.478, 7.368, 6.387], [3.532, 6.531, 6.39], [8.811, 2.454, 8.47], [7.791, 3.619, 16.186], [6.568, 6.095, 6.924], [8.752, 3.745, 9.455], [3.313, 0.471, 9.809], [3.814, 3.969, 11.052], [2.935, 6.519, 7.91], [3.062, 8.246, 13.024], [10.207, 0.818, 5.502], [3.209, 9.513, 6.373], [2.217, 3.885, 11.582], [9.926, 9.858, 11.848], [10.454, 0.818, 12.059], [5.857, 0.394, 9.347], [8.974, 1.144, 9.377], [2.65, 5.409, 5.576], [6.499, 6.269, 8.545], [4.472, 2.571, 10.47], [4.184, 0.282, 5.998], [2.167, 3.931, 6.117], [1.029, 5.478, 9.723], [8.343, 9.506, 8.014], [10.048, 2.59, 7.45], [7.666, 6.892, 9.488], [3.706, 5.949, 16.78], [9.527, 10.202, 8.912], [8.014, 5.931, 10.746], [0.786, 3.398, 5.414], [4.91, 6.12, 17.854], [5.994, 9.506, 10.208], [9.828, 9.397, 10.264], [2.127, 8.588, 10.504], [1.078, 5.052, 11.295], [2.064, 4.099, 7.751], [3.204, 9.348, 9.568], [5.995, 9.926, 11.75], [1.741, 9.798, 5.778], [8.578, 4.372, 10.938], [8.673, 8.107, 7.22], [3.147, 9.31, 7.976], [0.45, 8.746, 12.511], [6.308, 6.258, 17.089], [6.987, 10.016, 13.094], [3.262, 2.797, 5.712], [2.335, 5.307, 8.822], [7.108, 8.314, 10.081], [6.382, 8.888, 14.045], [1.819, 8.015, 12.05], [8.485, 9.566, 12.569], [0.245, 10.005, 6.312], [3.919, 2.789, 24.696], [4.896, 2.833, 20.987], [8.643, 4.983, 16.218], [1.477, 2.788, 24.756], [9.073, 0.97, 20.584], [2.627, 4.537, 24.331], [9.127, 8.037, 22.742], [6.009, 2.899, 13.322], [0.038, 6.287, 23.232], [9.168, 9.792, 24.692], [5.151, 6.275, 21.171], [3.072, 9.449, 19.691], [2.131, 1.306, 20.18], [5.123, 9.757, 21.091], [4.938, 4.815, 18.871], [9.167, 2.792, 24.695], [6.726, 2.789, 24.749], [2.626, 1.037, 24.33], [6.407, 1.04, 22.931], [10.19, 6.29, 21.13], [7.873, 4.539, 24.323], [3.699, 4.727, 20.591], [1.477, 9.786, 24.755], [0.04, 2.789, 23.226], [9.129, 1.046, 22.738], [10.481, 1.387, 16.831], [3.992, 0.919, 20.5], [4.839, 4.422, 12.195], [6.648, 3.396, 17.304], [8.812, 2.36, 16.248], [2.626, 8.036, 24.332], [4.717, 7.565, 18.628], [1.28, 10.201, 19.419], [5.288, 6.29, 23.222], [6.402, 4.54, 22.932], [7.873, 8.038, 24.324], [1.063, 7.578, 15.99], [10.409, 8.823, 16.844], [3.879, 1.04, 22.744], [6.994, 1.1, 13.422], [6.726, 6.29, 24.748], [3.92, 9.792, 24.702], [9.33, 8.098, 20.557], [3.878, 8.043, 22.745], [4.08, 7.889, 20.592], [7.876, 1.04, 24.322], [1.155, 1.038, 22.94], [0.042, 9.787, 23.225], [0.074, 9.864, 21.094], [9.231, 4.542, 20.584], [2.479, 3.965, 19.347], [5.289, 2.789, 23.223], [10.1, 0.908, 18.82], [7.512, 1.57, 19.576], [4.869, 1.395, 18.758], [1.153, 4.54, 22.945], [1.479, 6.287, 24.763], [3.922, 6.29, 24.699], [1.438, 10.24, 17.363], [6.727, 9.79, 24.75], [7.363, 4.261, 20.254], [7.926, 7.216, 19.527], [9.124, 4.545, 22.74], [3.875, 4.543, 22.742], [9.168, 6.288, 24.703], [10.04, 2.78, 21.076], [1.155, 8.034, 22.943], [8.158, 6.231, 17.777], [5.288, 9.79, 23.226], [6.218, 3.01, 19.251], [8.101, 9.696, 20.558], [6.404, 8.04, 22.933], [3.589, 3.02, 16.78], [0.091, 8.401, 18.901], [7.144, 3.691, 14.672], [3.343, 8.37, 15.925], [9.889, 10.387, 15.704], [6.629, 9.66, 18.601], [8.656, 7.891, 16.87], [2.672, 0.868, 13.0], [1.26, 2.421, 15.864], [1.372, 5.897, 18.283], [9.562, 2.404, 13.674], [9.019, 6.874, 14.047], [4.511, 2.482, 14.36], [2.671, 6.5, 20.436], [5.265, 7.147, 12.497]]}, "structure_after_r2SCAN": {"cell_angstrom": [10.5, 10.5, 30.0], "elements": "O O O O O Si Si O O O O O O O Si O O Si O O O Si Si Si Si O O Si O O O Si O Si O O O O O O O Si O O O Si O Si O O Si Si O O Si O Si O O Si Si O O O Si O Si O O Si O Si O O O O Hf Hf O Hf Hf O O O O O O O O Hf O O Hf Hf O Hf O Hf Hf O O O Hf O Hf Hf O Hf O Hf O O O O Hf O Hf Hf O Hf O Hf O Hf O O O O O O O O O O O O O O O Hf Hf Hf O O Ba O O Ba O Ba O Cs O Ba Ba Cs O O Ba", "tags": "000100001100000111100001011101001111100100100110101111101101001110011110211212212211111222212122211111211222112122121222111211122212112221212112111111111111111", "positions_angstrom": [[8.595, 2.858, 5.237], [7.49, 2.323, 7.548], [4.572, 2.184, 7.832], [10.905, 6.273, 18.461], [8.938, 7.068, 8.489], [7.246, 3.088, 6.139], [4.482, 1.883, 6.243], [7.182, 4.684, 6.421], [7.672, 3.611, 11.875], [4.559, 8.718, 10.085], [0.291, 10.341, 7.902], [3.583, 8.041, 5.786], [9.866, 8.601, 6.196], [5.073, 6.066, 6.35], [10.054, 2.414, 5.84], [10.087, 4.536, 11.665], [1.436, 6.465, 12.05], [4.543, 1.459, 9.33], [3.607, 5.012, 9.821], [5.875, 2.416, 5.559], [7.478, 7.368, 6.387], [3.532, 6.531, 6.39], [8.811, 2.454, 8.47], [8.221, 4.326, 16.014], [6.568, 6.095, 6.924], [8.765, 3.763, 9.43], [3.261, 0.519, 9.781], [3.804, 4.014, 11.088], [2.935, 6.519, 7.91], [3.107, 8.376, 12.769], [10.207, 0.818, 5.502], [3.209, 9.513, 6.373], [2.212, 3.945, 11.626], [10.021, 9.951, 11.818], [10.69, 0.863, 11.929], [5.835, 0.432, 9.533], [8.98, 1.149, 9.38], [2.65, 5.409, 5.576], [6.499, 6.269, 8.545], [4.438, 2.614, 10.49], [4.184, 0.282, 5.998], [2.167, 3.931, 6.117], [1.023, 5.477, 9.713], [8.343, 9.506, 8.014], [10.048, 2.59, 7.45], [7.642, 6.933, 9.49], [4.942, 7.365, 16.439], [9.527, 10.202, 8.912], [8.066, 5.981, 10.722], [0.786, 3.398, 5.414], [6.067, 7.529, 17.59], [5.952, 9.486, 10.346], [9.761, 9.423, 10.294], [2.001, 8.622, 10.363], [1.073, 5.097, 11.295], [2.064, 4.099, 7.751], [3.176, 9.39, 9.563], [6.084, 9.818, 11.919], [1.741, 9.798, 5.778], [8.59, 4.43, 10.894], [8.673, 8.107, 7.22], [3.147, 9.31, 7.976], [0.464, 8.788, 12.475], [7.48, 7.764, 16.921], [7.072, 10.287, 13.14], [3.262, 2.797, 5.712], [2.335, 5.307, 8.822], [7.093, 8.36, 10.053], [6.541, 9.532, 14.449], [1.818, 8.068, 11.927], [8.612, 9.899, 12.693], [0.245, 10.005, 6.312], [4.95, 4.166, 24.493], [5.9, 4.241, 20.766], [9.088, 5.656, 16.214], [2.509, 4.165, 24.554], [10.063, 2.343, 20.461], [3.658, 5.915, 24.128], [10.158, 9.414, 22.539], [6.157, 3.228, 13.414], [1.07, 7.664, 23.029], [10.199, 11.17, 24.489], [6.171, 7.686, 20.953], [4.063, 10.866, 19.484], [3.164, 2.763, 19.853], [6.146, 11.106, 20.9], [5.981, 6.259, 18.652], [10.198, 4.169, 24.492], [7.757, 4.167, 24.546], [3.657, 2.414, 24.127], [7.438, 2.417, 22.728], [11.191, 7.658, 20.912], [8.904, 5.916, 24.12], [4.714, 6.157, 20.381], [2.508, 11.163, 24.552], [1.071, 4.166, 23.023], [10.161, 2.423, 22.536], [11.181, 2.649, 16.675], [4.967, 2.252, 20.359], [4.787, 4.409, 12.308], [7.026, 4.277, 17.091], [9.204, 3.031, 16.131], [3.657, 9.413, 24.129], [5.721, 8.938, 18.414], [2.258, 11.657, 19.156], [6.319, 7.667, 23.019], [7.434, 5.917, 22.729], [8.905, 9.416, 24.121], [2.877, 9.407, 15.82], [11.695, 10.014, 16.487], [4.91, 2.417, 22.542], [7.024, 1.407, 13.285], [7.758, 7.667, 24.545], [4.951, 11.169, 24.499], [10.461, 9.473, 20.27], [4.909, 9.421, 22.542], [5.06, 9.269, 20.384], [8.907, 2.417, 24.119], [2.186, 2.416, 22.738], [1.073, 11.164, 23.022], [1.129, 11.255, 20.866], [10.348, 5.906, 20.29], [3.528, 5.376, 19.136], [6.32, 4.166, 23.02], [10.97, 2.3, 18.656], [8.451, 3.026, 19.619], [5.9, 2.604, 18.677], [2.184, 5.917, 22.742], [2.51, 7.664, 24.56], [4.953, 7.667, 24.496], [2.372, 11.873, 17.144], [7.758, 11.167, 24.547], [8.563, 5.789, 19.482], [9.227, 8.705, 18.982], [10.155, 5.922, 22.537], [4.906, 5.921, 22.539], [10.199, 7.666, 24.5], [11.076, 4.153, 20.887], [2.186, 9.411, 22.74], [9.352, 7.216, 17.518], [6.319, 11.168, 23.023], [7.152, 4.4, 19.07], [9.158, 11.026, 20.439], [7.435, 9.418, 22.73], [4.12, 3.897, 17.028], [1.222, 9.846, 18.596], [7.477, 4.257, 14.518], [4.975, 10.559, 16.265], [10.894, 11.498, 15.447], [7.718, 11.063, 18.57], [10.569, 8.328, 16.372], [2.907, 0.918, 13.016], [1.765, 4.068, 16.08], [2.565, 7.335, 17.883], [9.575, 2.357, 13.485], [9.03, 7.065, 13.734], [4.952, 2.644, 14.77], [3.658, 7.904, 20.233], [4.95, 7.278, 14.016]]}, "run_times": ["melt and quench of 2 cells with the learned potential PET-MAD, 64 runs (159 atoms): 1,975 to 6,452 s each on 4 vCPUs (AMD EPYC, Intel Xeon).", "r²SCAN relaxation, 127 runs (159 atoms): 155 to 1,009 s each on 16 vCPUs (AMD EPYC, Intel Xeon).", "HSE06 single point, 4 runs (159 atoms): 439 to 896 s each on 16 vCPUs (AMD EPYC, Intel Xeon).", "r²SCAN relaxation (159 atoms): 468 s on 16 vCPUs (AMD EPYC)."]}